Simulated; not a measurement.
{"formula": "Co2SiO4", "space_group": "Pnma", "property": "relaxed structure and ground state", "method": {"name": "r²SCAN+U (U = 2.3 eV on Co)", "program": "dft", "in_general": "The crystal is relaxed with density functional theory in a plane-wave PAW code, using r²SCAN+U, with spin. That is r²SCAN, a meta-GGA functional, with Dudarev's U of 1.4 eV on Ti, 1 eV on V, 1 eV on Cr, 1.7 eV on Mn, 2.5 eV on Fe, 2.3 eV on Co, 2.4 eV on Ni, 2.7 eV on Mo and 3 eV on W. DFT starts from a learned potential's guess (PET-MAD or PET-OMat) where that lies near the starting structure, and from the starting structure too where the guess goes far. A few collinear magnetic orders are tried wherever a moment survives, and the relaxation keeps the starting symmetry unless such an order, or an order of the orbitals, lowers it. All this is at 0 K, for perfectly ordered crystals, without zero-point energy, spin–orbit coupling or long-range dispersion forces. Each U acts on the metal's d orbitals, made orthogonal to its neighbours' orbitals. Shinagawa et al. fitted the values to oxides' enthalpies and cathodes' voltages (2026, arXiv:2611.35542), and we refitted V's and Fe's to measured enthalpies, since theirs act on other orbitals and are too strong on these. With a U the d electrons can settle in several states, so the DFT code searches for the lowest within the cell. Where its orbitals have less symmetry than the crystal, the atoms are free to follow. Bonding puts some charge into orbitals that are formally empty, most often under 0.4 of an electron for each orbital and spin, but up to about 0.75 in those that point at the anions around trivalent or tetravalent Mn or Ni. So a d shell's printed occupations add up to more than its ion's count, by about 0.3 for a divalent ion in an oxide, 1 for a trivalent one, 2 for a tetravalent one, and 2 to 4.5 where it is formally empty.", "caveats": ["The reference energies of O₂, F₂, Cl₂ and each metal with a U, and most values of U, were fitted to measured formation enthalpies, which may have included this crystal's."]}, "structure": {"cell": {"a": 10.268, "b": 6.014, "c": 4.798}, "sites": [["Co", "4a", 0, 0, 0], ["Co", "4c", 0.2247, 0.25, 0.4919], ["Si", "4c", 0.4057, 0.25, 0.9271], ["O", "4c", 0.0527, 0.25, 0.715], ["O", "4c", 0.4078, 0.25, 0.2655], ["O", "8d", 0.1634, 0.5334, 0.2807]], "relaxed_in": "r²SCAN+U (U = 2.3 eV on Co)", "starting_structure": "a measured one from the Crystallography Open Database", "before_relaxation": {"space_group": "Pnma", "cell": {"a": 10.3, "b": 6.003, "c": 4.782}, "sites": [["Co", "4a", 0, 0, 0], ["Co", "4c", 0.2235, 0.25, 0.4914], ["Si", "4c", 0.4051, 0.25, 0.9282], ["O", "4c", 0.0513, 0.25, 0.7156], ["O", "4c", 0.408, 0.25, 0.2671], ["O", "8d", 0.1642, 0.5336, 0.2817]]}}, "values": {"volume_Å3_per_atom": 10.58, "density_g_per_cm3": 4.71, "formation_energy_eV_per_atom": -2.074, "band_gap_eV": 3.05, "least_direct_gap_eV": 3.05, "magnetic_order": "antiferromagnetic", "net_spin_moment_μB_per_formula_unit": 0.0, "largest_atomic_spin_moment_μB": 2.62}, "measured": ["Measured at 300 K: a = 10.300 Å, b = 6.003 Å and c = 4.782 Å (Sazonov et al., Acta Crystallographica B, 2008; COD 2104226). The relaxed volume is 0.2% larger. In the measured cell, the relaxed fractional coordinates put every atom within 0.02 Å of its measured place."], "notes_on_the_results": {"notes": ["Relaxed Co₂SiO₄: space group Pnma, 28 atoms in the primitive cell, 10.58 Å³ per atom, 4.71 g/cm³", "Neighbours: Co1 has 6 O (4 at 2.10 and 2 at 2.16 Å) [CoO₆ octahedron, angles 74 to 106°]. Co2 has 6 O at 2.07 to 2.22 Å [CoO₆ octahedron, angles 72 to 110°]. Si has 4 O (1 at 1.62, 2 at 1.64 and 1 at 1.66 Å) [SiO₄ tetrahedron, angles 103 to 116°]. O1 has 1 Si at 1.66 Å and 3 Co (1 at 2.07 and 2 at 2.10 Å). O2 has 1 Si at 1.62 Å and 3 Co (2 at 2.10 and 1 at 2.17 Å). O3 has 1 Si at 1.64 Å and 3 Co (1 at 2.08, 1 at 2.16 and 1 at 2.22 Å). The shortest Co–Si distance is 2.72 Å, Co–Co 3.01 Å and Si–Si 3.64 Å.", "Formation energy: −2.074 eV per atom, from Co's fitted energy, Si (space group Fd-3m) and O₂'s fitted energy.", "Magnetism: antiferromagnetic, with no net moment. Spins are parallel out to 3.20 Å, and opposed in all of the Co1–Co2 pairs at 3.63 Å and in all at 3.68 Å. The spins form alternating (001) layers, 2.4 Å apart. The moments within atomic spheres, whose radii are about 0.4 of each atom's shortest bond and so grow with it, are Co1 ±2.62, Co2 ±2.62, O1 ±0.04, O2 ±0.09, O3 ±0.03 μB.", "This is the lowest state found from 38 collinear starts. On the structure relaxed from parallel spins, rougher runs with fewer k-points give the states these energies in meV per Co, by the share of pairs that are opposed: this order (none of Co1–Co1 at 3.01 Å, none of Co1–Co2 at 3.21 Å, all at 3.63 Å and half of Co1–Co1 at 5.67 Å), −10.2; none of Co1–Co1 at 3.01 Å, half of Co1–Co2 at 3.21 Å, none at 3.63 Å and 3/4 of Co1–Co1 at 5.67 Å, −7.9; none of Co1–Co1 at 3.01 Å, half of Co1–Co2 at 3.21 Å, half at 3.63 Å and none of Co1–Co1 at 5.67 Å, −7.1; all of Co1–Co1 at 3.01 Å, half of Co1–Co2 at 3.21 Å, half at 3.63 Å and all of Co1–Co1 at 5.67 Å, −3.7; parallel, 0. With each relaxed and with the full k-points, this state lies 10.5 meV per Co below parallel spins. The list leaves out further states, from −7.0 up.", "Occupations of the d shells' natural orbitals, out of 1 for each spin, with U = 2.3 eV on Co: Co1, majority 1.00 × 4, 0.99 and minority 0.99 × 2, 0.13, 0.11, 0.04; Co2, majority 1.00 × 4, 0.99 and minority 1.00, 0.99, 0.11, 0.10, 0.04.", "These electrons may settle in several states, and this is the lowest that a search found in this cell. Their orbitals have less symmetry than the starting structure, and the atoms were free to follow. A run that starts from free atoms' orbitals, with high parallel spins, ends instead in a metal. Before any relaxation, that lies 235 meV per atom above the lowest state that a search of the orbitals finds.", "Band gap (r²SCAN+U): 3.05 eV, direct, at Γ. The conduction bands are as low at the zone-boundary point k = (0.5, 0, 0), to within 0.01 eV. Here k is in the reciprocal axes of the conventional cell."]}, "run_times": {"this_calculation": ["The learned potential PET-OMat, first guess at the structure, which DFT may not use (28 atoms): 12 s on 4 vCPUs (Intel Xeon).", "r²SCAN+U single point, 22 runs (28 atoms): from 21 s (24 k-points, light settings) to 9.8 min (36 k-points, spin-polarised) on 4 vCPUs, summing to 40 min.", "r²SCAN+U single point, 28 runs (spin-polarised): from 11 s (28 atoms, 24 k-points, light settings) to 2.1 min (28 atoms, 36 k-points) on 16 vCPUs, summing to 13 min.", "r²SCAN+U search for the lowest filling of the orbitals, 3 runs (28 atoms, 8 k-points, spin-polarised, light settings): 30 s to 13 min each on 4 vCPUs, summing to 27 min.", "r²SCAN+U relaxation, 6 runs (28 atoms, spin-polarised): from 52 s (36 k-points, 2 steps) to 8.2 min (120 k-points, 6 steps) on 16 vCPUs (AMD EPYC), summing to 23 min.", "r²SCAN+U single point with band energies, 2 runs (28 atoms, 120 k-points, spin-polarised): 70 s (bands at 20 k-points) and 2.1 min (bands at 93 k-points) on 16 vCPUs (AMD EPYC).", "Together these used 15 vCPU-hours."]}}